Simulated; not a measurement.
{"material": "amorphous SiO₂/largely crystalline HfO₂ with an oxide layer of 75% W and 25% Mo", "family": "dipole layers between amorphous silica and largely crystalline hafnia", "design": {"dopant": "W", "codopant": "Mo", "share": 25}, "added_cations_1e14_per_cm2": {"Mo": 1.81, "W": 5.44}, "method": "Learned potentials made this structure. NEP89 quenched the two films, and PET-MAD relaxed them, and then, with every mass set to 25 u, melted the middle of the stack at 5000 K, held it at 3200 K for 4.5 ps, cooled it to 1400 K in 9 ps and then to 100 K, and relaxed it. r²SCAN at 500 eV (PAW, Γ point, dipole correction) then relaxed it for up to 12 steps, towards 0.12 eV/Å. Atoms tagged 0 stayed where the potentials put them, and those tagged 2 moved as one body. The undoped stacks' and crystalline oxides' values were calculated beforehand in the DFT code, with the same PAW files. A threshold shift is the vacuum step of a blank, which is the same stack with a layer of HfO₂, less this stack's.", "check_against_measurements": "This method missed its check: for six elements, differences between mean shifts were 0.32 V off, where 0.25 was allowed and predicting no change gives 0.44. That supports a large change's direction, and not its size. The other quantities are unchecked. No measured shift was compared for Mo. No measured shift was compared for W.", "limits": "There is no silicon channel, gate metal or fixed charge, and the layer was put at the interface by hand. The potentials have no explicit long-range electrostatics. PET-MAD's energies favour large dipoles more than r²SCAN's do, so it probably exaggerates differences between layers. The slab's free faces can set its gap. The melt's height is fixed by an assumed volume for each oxide, which the added thickness mostly repeats.", "note": "This is one small glass. Its step scatters from glass to glass by 0.6 to 1.2 V, depending on the layer, so only the mean of many is a prediction. A state's shares are as the DFT code divides it among the atoms, and another division would give other shares.", "zero_of_the_shifts": "The blank only adds HfO₂ to HfO₂, which should shift nothing, yet its vacuum step lies 0.26 ± 0.05 V from that of the stack with no layer, for an unknown cause. So the zero of these shifts is unsure by about that much, and those from the blank were mostly more negative than the measured ones. This layer's mean shift is negative from the blank and positive from the stack with no layer, so the calculation doesn't show which way it moves a threshold.", "threshold_shift_of_all_cells_V": {"mean": -0.197, "standard_error": 0.074, "cells": 125, "mean_from_the_stack_with_no_layer": 0.069}, "r2SCAN": {"vacuum_step_hafnia_less_silica_eV": -0.99, "slab_gap_eV": 2.039, "highest_filled_state_shares": {"O": 0.95, "Si": 0.0, "Hf": 0.05, "W": 0.0, "Mo": 0.0}, "lowest_empty_state_shares": {"O": 0.38, "Si": 0.02, "Hf": 0.0, "W": 0.06, "Mo": 0.55}, "threshold_shift_V": -0.933, "largest_force_left_eV_per_angstrom": 0.517, "dopants": {"Mo": {"effective_coordination_number": 3.95, "oxygen_bond_angstrom": 1.803, "share_of_its_oxygens_on_Si": 0.22, "share_of_its_oxygens_on_Hf": 0.0}, "W": {"effective_coordination_number": 4.33, "oxygen_bond_angstrom": 1.825, "share_of_its_oxygens_on_Si": 0.15, "share_of_its_oxygens_on_Hf": 0.46}}, "Si_O_Si_bridges": 44, "oxygens_on_one_Si": 8, "O_O_bonds": 0}, "structure_from_the_learned_potentials": {"cell_angstrom": [10.5, 10.5, 31.0], "elements": "O O O O O Si O Si O O O O Si O Si O Si O Si O O O O Si O Si Si Si O Si O O O Si O Si Si O Si Si O O Si O O Si O Si O O O O O O O Si Si O O O O Si O O O O O O Si O O Si O O O O Hf O Hf Hf Hf Hf O O O O O O O Hf O O O O O O Hf O Hf Hf O O O O O O Hf O O O O Hf O Hf O O O Hf O Hf O O O O Hf O O O O O Hf Hf Hf O O Hf Hf O O Hf O Hf Hf Hf O O W O W O O O W O O O Mo O O O O O O O O Mo W O O O O W W O O O", "tags": "11101000101010011001111111101001000111111101001000110011101000000100001011211122222121222121112122121111212211212121222222112212221211111211211211111111111111111111111111111111", "positions_angstrom": [[6.408, 9.908, 13.168], [0.37, 9.566, 11.426], [4.847, 7.208, 10.916], [7.817, 4.798, 8.139], [0.341, 4.283, 12.178], [1.522, 1.25, 6.388], [5.402, 3.393, 7.882], [4.64, 0.647, 6.519], [2.489, 7.504, 9.819], [2.52, 8.545, 5.568], [4.14, 4.409, 9.936], [1.077, 5.396, 6.869], [4.96, 10.361, 9.509], [9.558, 6.74, 8.1], [8.636, 4.002, 6.983], [9.742, 0.884, 9.625], [0.892, 8.255, 12.244], [3.071, 0.876, 6.274], [10.462, 2.067, 8.741], [7.525, 2.382, 11.251], [0.404, 6.938, 11.419], [7.339, 6.808, 9.564], [6.789, 6.626, 16.401], [10.039, 5.623, 11.784], [0.254, 1.611, 11.962], [9.486, 7.191, 14.229], [3.256, 7.174, 11.214], [1.106, 8.886, 6.285], [7.106, 7.805, 11.905], [4.436, 5.568, 5.887], [0.708, 10.421, 5.825], [0.625, 3.068, 9.836], [4.964, 9.688, 5.886], [10.241, 6.297, 6.681], [1.336, 2.779, 5.782], [6.824, 8.388, 13.406], [3.572, 4.249, 11.426], [8.508, 0.06, 11.806], [5.469, 6.676, 15.504], [9.981, 0.406, 11.186], [6.418, 1.814, 13.568], [9.256, 5.246, 10.415], [2.011, 4.146, 6.415], [0.254, 8.11, 13.743], [1.316, 8.785, 7.912], [4.153, 4.334, 8.367], [6.885, 3.156, 15.714], [5.995, 3.208, 6.358], [0.04, 7.7, 5.903], [4.352, 5.691, 7.508], [9.227, 6.045, 13.116], [8.182, 8.135, 14.295], [7.597, 3.036, 6.252], [9.241, 5.176, 6.013], [3.356, 9.988, 9.667], [0.916, 2.986, 11.421], [6.348, 7.711, 10.471], [9.753, 3.099, 7.724], [5.72, 4.608, 17.917], [5.626, 4.54, 5.493], [3.855, 8.33, 7.807], [4.02, 8.399, 6.177], [4.667, 7.1, 5.441], [5.421, 1.825, 5.754], [1.115, 1.322, 7.933], [6.017, 9.115, 9.658], [2.792, 3.655, 7.768], [5.012, 0.698, 8.103], [2.661, 8.774, 8.829], [3.067, 4.83, 5.373], [1.739, 2.068, 15.241], [8.626, 5.834, 9.069], [9.83, 6.373, 15.654], [2.725, 7.294, 19.16], [2.163, 2.034, 25.626], [5.177, 8.469, 21.338], [1.92, 1.497, 20.143], [5.441, 5.71, 21.959], [7.413, 8.431, 25.199], [2.161, 5.845, 24.104], [0.412, 8.432, 25.201], [0.413, 3.181, 25.201], [7.413, 6.958, 23.811], [3.582, 4.78, 19.872], [0.412, 9.683, 23.617], [9.315, 0.401, 21.902], [0.413, 1.71, 23.811], [5.663, 7.286, 25.625], [0.413, 4.433, 23.618], [7.127, 4.529, 21.517], [9.16, 9.725, 25.572], [2.405, 5.696, 21.994], [7.456, 7.852, 20.046], [7.815, 2.008, 18.416], [9.161, 2.034, 25.625], [9.11, 8.35, 21.81], [3.913, 8.431, 25.202], [7.411, 1.708, 23.811], [3.568, 5.742, 18.034], [5.662, 5.845, 24.103], [4.867, 3.914, 12.342], [2.477, 8.48, 21.457], [7.494, 0.03, 19.86], [5.001, 6.747, 19.204], [2.162, 7.284, 25.627], [3.816, 1.716, 20.759], [5.661, 0.596, 24.1], [9.162, 7.284, 25.626], [0.188, 3.818, 16.918], [1.361, 6.08, 17.467], [3.91, 4.431, 23.62], [7.13, 9.252, 21.489], [7.412, 9.682, 23.615], [8.892, 1.56, 20.345], [3.91, 9.681, 23.618], [4.244, 10.448, 15.903], [2.16, 9.726, 25.575], [2.161, 0.596, 24.102], [0.412, 6.959, 23.812], [9.162, 0.596, 24.1], [5.662, 2.035, 25.626], [5.661, 4.477, 25.577], [2.949, 5.684, 11.804], [9.23, 5.616, 21.964], [7.412, 3.18, 25.201], [3.912, 1.709, 23.812], [8.41, 4.514, 17.438], [3.912, 6.958, 23.815], [7.41, 4.432, 23.618], [2.159, 4.476, 25.578], [9.194, 6.849, 20.338], [9.162, 5.845, 24.102], [3.942, 10.138, 21.476], [5.612, 7.642, 14.212], [1.443, 9.05, 17.392], [3.8, 6.859, 21.034], [0.407, 9.319, 21.625], [9.162, 4.474, 25.574], [10.413, 5.2, 19.561], [6.765, 6.738, 18.426], [5.663, 9.726, 25.574], [3.893, 3.7, 21.504], [0.154, 4.136, 21.247], [3.912, 3.18, 25.202], [3.082, 4.087, 16.838], [0.606, 10.362, 19.854], [6.989, 3.433, 17.449], [2.029, 1.745, 18.085], [6.857, 0.982, 11.988], [2.53, 3.044, 11.617], [2.53, 8.196, 12.273], [5.41, 0.776, 10.799], [1.79, 8.879, 19.034], [4.18, 6.806, 16.456], [6.594, 8.857, 17.89], [5.371, 1.941, 17.466], [5.321, 1.223, 15.816], [5.838, 3.169, 21.247], [1.88, 3.118, 21.465], [7.389, 4.251, 13.364], [1.981, 0.384, 21.988], [4.517, 2.509, 14.847], [3.129, 10.109, 19.473], [0.366, 7.96, 19.976], [7.602, 5.392, 19.796], [5.873, 3.764, 13.855], [1.76, 2.884, 16.735], [8.747, 3.165, 21.446], [9.151, 9.883, 17.687], [5.793, 0.294, 22.035], [5.254, 5.168, 14.806], [10.162, 5.667, 17.349], [7.532, 10.343, 17.882], [9.103, 6.912, 18.156], [7.066, 0.431, 16.168], [0.077, 2.465, 19.892]]}, "structure_after_r2SCAN": {"cell_angstrom": [10.5, 10.5, 31.0], "elements": "O O O O O Si O Si O O O O Si O Si O Si O Si O O O O Si O Si Si Si O Si O O O Si O Si Si O Si Si O O Si O O Si O Si O O O O O O O Si Si O O O O Si O O O O O O Si O O Si O O O O Hf O Hf Hf Hf Hf O O O O O O O Hf O O O O O O Hf O Hf Hf O O O O O O Hf O O O O Hf O Hf O O O Hf O Hf O O O O Hf O O O O O Hf Hf Hf O O Hf Hf O O Hf O Hf Hf Hf O O W O W O O O W O O O Mo O O O O O O O O Mo W O O O O W W O O O", "tags": "11101000101010011001111111101001000111111101001000110011101000000100001011211122222121222121112122121111212211212121222222112212221211111211211211111111111111111111111111111111", "positions_angstrom": [[6.48, 10.257, 13.227], [0.393, 9.606, 11.304], [4.888, 7.227, 10.93], [7.817, 4.798, 8.139], [0.28, 4.328, 12.198], [1.522, 1.25, 6.388], [5.402, 3.393, 7.882], [4.64, 0.647, 6.519], [2.525, 7.496, 9.804], [2.52, 8.545, 5.568], [4.113, 4.427, 9.935], [1.077, 5.396, 6.869], [4.951, 10.379, 9.498], [9.558, 6.74, 8.1], [8.636, 4.002, 6.983], [9.723, 0.89, 9.589], [0.934, 8.331, 12.17], [3.071, 0.876, 6.274], [10.462, 2.067, 8.741], [7.62, 2.514, 11.055], [0.451, 6.978, 11.405], [7.342, 6.822, 9.576], [6.646, 7.014, 16.267], [10.034, 5.703, 11.798], [0.219, 1.642, 11.952], [9.496, 7.436, 14.159], [3.291, 7.203, 11.207], [1.106, 8.886, 6.285], [7.117, 8.127, 11.812], [4.436, 5.568, 5.887], [0.708, 10.421, 5.825], [0.579, 3.09, 9.838], [4.964, 9.688, 5.886], [10.241, 6.297, 6.681], [1.336, 2.779, 5.782], [6.86, 8.697, 13.314], [3.515, 4.278, 11.419], [8.5, 0.164, 11.754], [5.37, 7.066, 15.31], [9.992, 0.438, 11.142], [6.557, 2.148, 13.428], [9.261, 5.304, 10.428], [2.011, 4.146, 6.415], [0.279, 8.306, 13.65], [1.316, 8.785, 7.912], [4.153, 4.334, 8.367], [7.053, 3.749, 15.387], [5.995, 3.208, 6.358], [0.04, 7.7, 5.903], [4.352, 5.691, 7.508], [9.249, 6.218, 13.114], [8.202, 8.394, 14.177], [7.597, 3.036, 6.252], [9.241, 5.176, 6.013], [3.352, 9.998, 9.67], [0.855, 3.035, 11.428], [6.356, 7.774, 10.428], [9.753, 3.099, 7.724], [5.714, 4.732, 17.796], [5.626, 4.54, 5.493], [3.855, 8.33, 7.807], [4.02, 8.399, 6.177], [4.667, 7.1, 5.441], [5.421, 1.825, 5.754], [1.115, 1.322, 7.933], [5.983, 9.126, 9.568], [2.792, 3.655, 7.768], [5.012, 0.698, 8.103], [2.661, 8.774, 8.829], [3.067, 4.83, 5.373], [1.737, 2.696, 15.01], [8.626, 5.834, 9.069], [9.807, 6.766, 15.61], [2.715, 8.028, 18.945], [2.051, 2.759, 25.417], [5.08, 9.19, 21.057], [1.84, 2.21, 19.967], [5.324, 6.412, 21.741], [7.3, 9.156, 24.99], [2.049, 6.57, 23.894], [0.3, 9.157, 24.992], [0.3, 3.906, 24.992], [7.301, 7.683, 23.602], [3.452, 5.457, 19.672], [0.3, 10.408, 23.408], [9.197, 1.089, 21.705], [0.301, 2.435, 23.602], [5.551, 8.011, 25.416], [0.301, 5.158, 23.409], [7.035, 5.242, 21.3], [9.048, 10.45, 25.363], [2.289, 6.444, 21.774], [7.399, 8.638, 19.83], [8.089, 2.602, 18.16], [9.049, 2.759, 25.416], [9.029, 9.061, 21.616], [3.801, 9.156, 24.993], [7.299, 2.434, 23.602], [3.419, 6.381, 17.835], [5.549, 6.57, 23.894], [4.766, 3.91, 12.354], [2.387, 9.196, 21.236], [7.365, 0.788, 19.652], [4.958, 7.296, 18.904], [2.05, 8.01, 25.418], [3.73, 2.435, 20.561], [5.549, 1.321, 23.891], [9.05, 8.009, 25.417], [0.196, 4.385, 16.793], [1.324, 6.672, 17.379], [3.798, 5.156, 23.411], [7.057, 10.026, 21.258], [7.3, 10.407, 23.406], [8.831, 2.254, 20.148], [3.798, 10.406, 23.409], [4.68, 10.599, 15.477], [2.047, 10.451, 25.366], [2.049, 1.321, 23.892], [0.3, 7.684, 23.603], [9.05, 1.321, 23.891], [5.55, 2.76, 25.417], [5.549, 5.202, 25.368], [2.95, 5.731, 11.81], [9.149, 6.33, 21.761], [7.3, 3.906, 24.992], [3.8, 2.434, 23.603], [8.388, 5.096, 17.353], [3.8, 7.683, 23.606], [7.298, 5.157, 23.409], [2.047, 5.201, 25.369], [9.098, 7.594, 20.154], [9.05, 6.57, 23.893], [3.86, 10.851, 21.268], [5.581, 8.002, 14.017], [1.387, 9.722, 17.193], [3.711, 7.566, 20.812], [0.334, 10.009, 21.429], [9.049, 5.199, 25.365], [10.302, 5.849, 19.361], [6.733, 7.521, 18.219], [5.55, 10.452, 25.365], [3.821, 4.404, 21.312], [0.085, 4.823, 21.123], [3.8, 3.906, 24.993], [3.08, 4.679, 16.658], [0.543, 11.056, 19.669], [7.085, 3.878, 17.185], [1.99, 2.36, 17.897], [6.924, 1.183, 11.878], [2.464, 3.086, 11.596], [2.57, 8.271, 12.219], [5.467, 0.829, 10.747], [1.727, 9.588, 18.841], [4.046, 7.277, 16.166], [6.574, 9.555, 17.613], [5.894, 2.026, 17.124], [5.69, 1.418, 15.347], [5.759, 3.877, 21.057], [1.809, 3.828, 21.344], [7.262, 4.682, 12.832], [1.886, 1.093, 21.786], [4.671, 2.784, 14.802], [3.069, 10.807, 19.271], [0.313, 8.632, 19.784], [7.507, 6.18, 19.621], [5.951, 4.144, 13.73], [1.759, 3.481, 16.526], [8.648, 3.876, 21.228], [9.179, 10.536, 17.736], [5.687, 1.014, 21.834], [5.24, 5.563, 14.569], [10.116, 6.202, 17.382], [7.558, 11.035, 17.614], [9.04, 7.579, 17.964], [7.535, 0.849, 15.746], [0.034, 3.188, 19.766]]}, "run_times": ["melt and quench of 2 cells with the learned potential PET-MAD, 64 runs (176 atoms): 2,081 to 5,469 s each on 4 vCPUs (AMD EPYC, Intel Xeon).", "r²SCAN relaxation, 127 runs (176 atoms): 154 to 815 s each on 16 vCPUs (AMD EPYC, Intel Xeon).", "HSE06 single point, 4 runs (176 atoms): 682 to 804 s each on 16 vCPUs (AMD EPYC, Intel Xeon)."]}